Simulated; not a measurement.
{"formula": "C12H24CdCl6N4O2", "space_group": "P-1", "property": "spin–orbit splittings at the band edges", "method": {"name": "r²SCAN with spin–orbit coupling", "program": "dft", "known_error": "In our tests on 11 semiconductors with no atom heavier than tellurium, r²SCAN's split-off energies were typically 5% under the measured ones (in Carrier and Wei, arXiv:cond-mat/0403409), while its gaps are usually too narrow, and its spin splittings have had only one test against measurement (Sakano et al., arXiv:1205.3005)."}, "notes": ["The bands, and so the gap, were made self-consistent with spin–orbit coupling, with no atom moved.", "The crystal has an inversion, which with time reversal keeps every level twofold, so no band's spins are split.", "Coordinates of k are in the reciprocal axes of the conventional cell.", "The remaining notes are on the crystal's structure and ground state.", "In a crystal of molecules, the gap in r²SCAN+rVV10 was typically 35 to 45% narrower than by G₀W₀ in our tests."], "structure": {"cell": {"a": 7.639, "b": 7.713, "c": 9.593, "alpha": 79.98, "beta": 81.28, "gamma": 66.93}, "sites": [["N", "2i", 0.2709, 0.3537, 0.9524], ["N", "2i", 0.3914, 0.8497, 0.4543], ["H", "2i", 0.0307, 0.0049, 0.6348], ["H", "2i", 0.0688, 0.1832, 0.6372], ["H", "2i", 0.1546, 0.5724, 0.6299], ["H", "2i", 0.1515, 0.3581, 0.9109], ["H", "2i", 0.2163, 0.4464, 0.3951], ["H", "2i", 0.2239, 0.4281, 0.0393], ["H", "2i", 0.2642, 0.9616, 0.4833], ["H", "2i", 0.3147, 0.5913, 0.8363], ["H", "2i", 0.3102, 0.8654, 0.2555], ["H", "2i", 0.3482, 0.2138, 0.9869], ["H", "2i", 0.474, 0.6027, 0.1113], ["H", "2i", 0.5243, 0.172, 0.3463], ["Cd", "1a", 0, 0, 0], ["C", "2i", 0.283, 0.4507, 0.6058], ["C", "2i", 0.3161, 0.3816, 0.4757], ["C", "2i", 0.389, 0.4375, 0.8462], ["C", "2i", 0.4168, 0.3656, 0.7058], ["C", "2i", 0.4201, 0.7885, 0.3273], ["C", "2i", 0.4833, 0.2307, 0.4469], ["O", "2i", 0.0699, 0.1005, 0.5711], ["Cl", "2i", 0.0504, 0.1748, 0.1964], ["Cl", "2i", 0.093, 0.6624, 0.1693], ["Cl", "2i", 0.3535, 0.9232, 0.8946]], "relaxed_in": "r²SCAN+rVV10", "starting_structure": "a measured one from the Crystallography Open Database"}, "values": {"r²SCAN_gap_without_the_coupling_eV": 2.95, "r²SCAN_gap_with_the_coupling_eV": 2.94, "valence_top_at": "near k = (0.21, 0.58, 0.08)", "conduction_bottom_at": "zone-boundary point k = (0.5, 0.5, 0.5)", "valence_spin_splitting_meV": 0, "valence_spin_splitting_coefficient_α_eV_Å": 0, "conduction_spin_splitting_meV": 0, "conduction_spin_splitting_coefficient_α_eV_Å": 0}, "ground_state": {"method": "r²SCAN+rVV10", "program": "dft", "energy_above_hull_meV_per_atom": 133, "magnetic_order": "none"}, "notes_on_the_results": {"notes": ["Without the coupling, neither edge is a threefold level that lies clear of the other bands, so no split-off energy is given."]}, "run_times": {"this_property": ["r²SCAN single point, 2 runs (49 atoms): 6 s (3×3×3 k-mesh) and 14 s (80 k-points) on 16 vCPUs (AMD EPYC).", "r²SCAN single point with band energies, 2 runs (49 atoms, 3×3×3 k-mesh): 9 s (bands at 38 k-points) and 19 s (bands at 108 k-points) on 16 vCPUs (AMD EPYC).", "r²SCAN+SOC single point with band energies (49 atoms, 3×3×3 k-mesh, with a search for the band edges over many further k-points): 61 s on 16 vCPUs (Intel Xeon).", "Together these used 29 vCPU-minutes."]}}